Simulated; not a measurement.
{"formula": "K2TeSe3", "space_group": "P2_1/c", "property": "relaxed structure and formation energy", "method": {"name": "r²SCAN+rVV10", "program": "dft", "known_error": "On compounds with a large volume per atom in our tests, it missed measured formation enthalpies by 0.06 eV per atom and volumes by 1.7% on average. Its competing phases and elements may have used any of our builds. Put on one zero, their energies agreed within 0.13 meV per atom in nine of ten, but about one magnetic run in fifty ended in another state."}, "notes": ["A learned potential took the relaxation's first steps, and DFT finished it. No distortion of lower symmetry was looked for, except any that an order of spins or orbitals brings, so the crystal may be unstable against one.", "The values with spin–orbit coupling rest on a further run, with no atom moved. All the others leave it out.", "The hull is built from a list of measured and predicted phases of these elements, in the same method. Most of those were relaxed by a learned potential and then loosely by DFT, which in a few left the potential's cell as it was.", "A label such as K1 counts that element's sites, in the structure's order.", "The formation energy is relative to bcc K, trigonal Te and trigonal Se.", "The gap in r²SCAN+rVV10 is typically 20 to 30% too narrow, by our tests."], "structure": {"cell": {"a": 10.028, "b": 6.551, "c": 13.052, "beta": 105.22}, "sites": [["K", "4e", 0.0095, 0.2449, 0.1253], ["K", "4e", 0.3349, 0.2371, 0.4508], ["Te", "4e", 0.2868, 0.718, 0.1659], ["Se", "4e", 0.0278, 0.7424, 0.1319], ["Se", "4e", 0.3238, 0.7368, 0.4844], ["Se", "4e", 0.3441, 0.1513, 0.7032]], "relaxed_in": "r²SCAN+rVV10", "before_relaxation": {"source": "a calculated one from the Materials Project", "space_group": "P2_1/c", "cell": {"a": 10.273, "b": 6.634, "c": 13.241, "beta": 105.31}, "sites": [["K", "4e", 0.0077, 0.2483, 0.1247], ["K", "4e", 0.3396, 0.2439, 0.454], ["Te", "4e", 0.2881, 0.7135, 0.1656], ["Se", "4e", 0.0359, 0.7452, 0.1339], ["Se", "4e", 0.3222, 0.7454, 0.4858], ["Se", "4e", 0.3381, 0.1522, 0.7028]]}}, "values": {"formation_energy_eV_per_atom": -0.83, "energy_above_hull_meV_per_atom": 8, "cohesive_energy_eV_per_atom": 2.91, "band_gap_eV": 2.0, "gap_is_direct": false, "least_direct_gap_eV": 2.08, "density_g_per_cm3": 3.55, "volume_Å3_per_atom": 34.47, "magnetic_order": "none", "formation_energy_with_spin_orbit_eV_per_atom": -0.826, "band_gap_with_spin_orbit_eV": 1.92, "least_direct_gap_with_spin_orbit_eV": 2.03, "dimensions_of_bonding": 3, "is_polar": false, "nearest_neighbours_Å": {"Te–Se": 2.5, "K–Se": 3.26}, "neighbours": {"K1": "6 Se at 3.26 to 3.31 Å [KSe₆ octahedron, angles 74 to 99°]", "K2": "6 Se at 3.31 to 3.51 Å [KSe₆ octahedron, angles 72 to 111°]", "Te": "3 Se (1 at 2.50, 1 at 2.51 and 1 at 2.52 Å) [TeSe₃ trigonal pyramid]", "Se1": "1 Te at 2.52 Å and 5 K at 3.26 to 3.51 Å", "Se2": "1 Te at 2.51 Å and 4 K (1 at 3.27 and 3 at 3.31 Å)", "Se3": "1 Te at 2.50 Å and 3 K (1 at 3.31, 1 at 3.32 and 1 at 3.34 Å)"}, "lowest_mixture_of_other_formulas": [{"formula": "K2TeSe4", "space_group": "C2/m", "share_of_atoms": 0.583, "formation_energy_eV_per_atom": -0.738, "structure_is_by_analogy": true}, {"formula": "K2TeSe2", "space_group": "Cmc2_1", "share_of_atoms": 0.417, "formation_energy_eV_per_atom": -0.977, "structure_is_from": "our own calculations"}], "energy_above_that_mixture_meV_per_atom": 8}, "notes_on_the_results": {"notes": ["Another structure of this formula, one built by analogy with a form of Na₂TeSe₃, in space group C2/c, lies 2 meV per atom below the crystal, which counts as a tie, and has nearly the same volume.", "No moments survive from a start with parallel spins.", "The band gap is indirect, from Γ to a point near k = (0.5, 0.44, 0). The least direct gap lies at a point near k = (0.5, 0.44, 0). Here k is in the reciprocal axes of the conventional cell."]}, "run_times": {"relaxation_and_ground_state": ["r²SCAN+rVV10 single point, 3 runs (24 atoms): from 16 s (12 k-points) to 42 s (12 k-points, spin-polarised) on 4 vCPUs (AMD EPYC), summing to 88 s.", "r²SCAN+rVV10 relaxation (24 atoms, 12 k-points, 8 steps): 86 s on 4 vCPUs (Intel Xeon Platinum 8259CL).", "r²SCAN+rVV10 single point with band energies (24 atoms, 12 k-points, bands at 47 k-points): 3 s on one H100 GPU.", "r²SCAN+rVV10 single point with band energies, 2 runs (24 atoms, 12 k-points): 32 s (bands at 21 k-points) and 2.2 min (bands at 44 k-points) on 4 vCPUs.", "r²SCAN+rVV10+SOC single point with band energies (24 atoms, 12 k-points, bands at 12 k-points): 25 s on 16 vCPUs (AMD EPYC).", "Together these used 29 vCPU-minutes and 3 s of an H100."]}}